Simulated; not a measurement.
{"formula": "LaPdAl5", "space_group": "P4/mmm", "property": "Bader charges", "method": {"name": "r²SCAN, with Bader's analysis of the density", "program": "our DFT code", "known_error": "In our tests on over 100 crystals, our DFT code's and VASP's mean charges of an element differed by 0.01 e in the median, and by about 0.3 e at most, in perchlorates, where our DFT code's match a calculation with all the electrons."}, "notes": ["Sites are numbered by element in the order of the structure's list, and are given only where an element's atoms differ by 0.05 e or more.", "A Bader charge is not an oxidation state: in a salt it's usually smaller, and in an alloy it also counts how the atoms share the space.", "Our own script averages the atoms' charges, and gives any maximum of the density on a bond between two like atoms of a non-metal or metalloid to those atoms.", "Electrons between the atoms, as in an electride, count as an atom's unless the density has a maximum there."], "values": {"mean_charges_e": {"La": 0.91, "Pd": -3.52, "Al": 0.52}, "charges_of_unlike_sites_e": {"Al1": -0.27, "Al2": 0.72}, "mean_basin_volumes_Å3": {"La": 21.7, "Pd": 34.3, "Al": 16.2}}, "structure": {"cell": {"a": 4.396, "c": 7.083}, "sites": [["La", "1a", 0, 0, 0], ["Pd", "1b", 0, 0, 0.5], ["Al", "1c", 0.5, 0.5, 0], ["Al", "4i", 0, 0.5, 0.3067]], "relaxed_in": "r²SCAN", "starting_structure": "a calculated one from the Open Quantum Materials Database"}, "ground_state": {"method": "r²SCAN", "program": "our DFT code", "energy_above_hull_meV_per_atom": 122, "magnetic_order": "none"}, "run_times": {"this_property": ["Our DFT code, r²SCAN single point with Bader charges (7 atoms, 640 k-points): 16 s on 4 vCPUs (AMD EPYC)."]}}